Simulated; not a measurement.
{"formula": "TiV3Mo3", "space_group": "P-1", "property": "magnetic moments under pressure", "method": {"name": "r²SCAN, from cells of slightly less and more volume with the shape and atoms relaxed, at 0 K", "program": "dft", "known_error": "In our tests of r²SCAN on three strongly magnetic metals, the net moment's fall with pressure was within 12% of the measured one in two of them, but three times too small in YFe₂, and in 29 crystals whose d ln m/d ln V was 1 or more, another meta-GGA found no magnetic order in half, and typically differed by a factor of two in the rest."}, "notes": ["The remaining notes are on the crystal's structure and ground state.", "r²SCAN can give a metal moments that are too large, or that the real one lacks, and can choose the wrong order."], "values": {"log_moment_slope_with_log_volume": 8.87, "hydrostatic_bulk_modulus_GPa": 192}, "structure": {"cell": {"a": 5.313, "b": 6.725, "c": 6.778, "alpha": 118.28, "beta": 97.88, "gamma": 97.42}, "sites": [["Ti", "2i", 0.1811, 0.1439, 0.4331], ["V", "2i", 0.0333, 0.4377, 0.2845], ["V", "2i", 0.1078, 0.3, 0.8704], ["V", "2i", 0.3927, 0.7158, 0.1476], ["Mo", "2i", 0.2446, -0.0005, 0.9951], ["Mo", "2i", 0.3181, 0.8547, 0.5725], ["Mo", "2i", 0.4667, 0.5755, 0.7195]], "relaxed_in": "r²SCAN", "starting_structure": "a calculated one from the Alexandria database"}, "ground_state": {"method": "r²SCAN", "program": "dft", "energy_above_hull_meV_per_atom": 40, "magnetic_order": "antiferromagnetic"}, "notes_on_the_results": {"notes": ["With 2% less and more volume (steps of 0.02 in ln V), and the shape and atoms relaxed, in the same magnetic order, the pressure changes by +3.99 and −3.70 GPa, which is a bulk modulus of 192 GPa. Each 1% of volume changes a by 0.35%, b by 0.37% and c by 0.36%, and the angles too.", "The integral of the spin density's size, which is 0.27 μB per atom, changes by −18.49% when squeezed and by +17.00% when stretched, so d ln m/d ln V is 8.87."]}, "run_times": {"this_property": ["r²SCAN relaxation in a fixed cell, 11 runs (28 atoms, 240 k-points, spin-polarised): from 3.5 min to 6.4 min (both of those: 3 steps) on 16 vCPUs (Intel Xeon), summing to 54 min."]}}